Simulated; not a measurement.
{"formula": "Zn2P2S6", "space_group": "C2/m", "property": "an insulator's quasiparticle gap, as photoemission measures it", "method": {"name": "G₀W₀, starting from the crystal as relaxed in r²SCAN+rVV10", "program": "dft", "settings": {"start": "r²SCAN"}, "as_run": ["G₀W₀ from r²SCAN, by the DFT code, on the structure that r²SCAN+rVV10 relaxed in the DFT code, with the screening's full dependence on frequency and without spin–orbit coupling or phonons."], "by_quantity": ["band gap, least direct gap: G₀W₀ from r²SCAN"], "in_general": "One step of many-body perturbation theory corrects a starting functional's band edges for screened exchange and correlation. Excitons, phonons and spin–orbit coupling, which usually lower absorption edges, are left out. Started from r²SCAN it averaged 0.1 eV above 24 simple solids' measured gaps, and started from HSE06 0.3, scattering by 0.2. From r²SCAN, shallow filled d levels left gaps too narrow, by 1.4 eV in CuCl and 0.5 in ZnO, probably partly because our basis is incomplete. The DFT code calculates the quasiparticle levels. Our own scripts extrapolate them in plane waves and k-points, interpolate the corrections onto the crystal's denser bands, and for heavy atoms may estimate spin–orbit coupling from its effect in r²SCAN."}, "notes": ["G₀W₀ from r²SCAN, by the DFT code, on the structure that r²SCAN+rVV10 relaxed in the DFT code, with the screening's full dependence on frequency and without spin–orbit coupling or phonons."], "caution": "Some of these results are doubtful; see the notes after them.", "values": {"band_gap_by_G₀W₀_from_r²SCAN_in_eV": 3.49, "least_direct_gap_by_G₀W₀_from_r²SCAN_in_eV": 3.93, "excess_of_the_least_direct_gap_over_the_band_gap_by_G₀W₀_from_r²SCAN_in_eV": 0.44}, "structure": {"cell": {"a": 5.946, "b": 10.297, "c": 6.758, "beta": 106.93}, "sites": [["Zn", "4g", 0, 0.1674, 0], ["P", "4i", 0.4434, 0, 0.8303], ["S", "4i", 0.2505, 0, 0.2462], ["S", "8j", 0.2474, 0.3345, 0.2474]], "relaxed_in": "r²SCAN+rVV10", "starting_structure": "a calculated one from the Materials Project"}, "notes_on_the_results": {"notes": ["Band gap by G₀W₀: 3.49 eV, indirect, from a point near k = (0.33, 1, −0.4) to Γ. The least direct gap is 3.93 eV, at a point near k = (0.27, 1, −0.32). Here k is in the reciprocal axes of the conventional cell.", "In r²SCAN without rVV10, G₀W₀'s two edge states lie 2.53 eV apart. With bare exact exchange in place of r²SCAN's exchange and correlation they would lie 9.7 eV apart, so screening takes back 6.3 eV. The quasiparticles' weights Z are 0.77 at the top and 0.80 at the bottom.", "Convergence: 64 k-points, with the screening and the empty bands cut off at 100 eV, give an unconverged 3.47 eV. Extrapolating the mesh, from 24 and 64 points, changes that by +0.01 eV. Extrapolating the basis, by runs with harder PAW files and cutoffs of up to 260 eV on a coarser mesh, and by a remainder that is fitted to higher cutoffs in small cells, changes it by +0.01 eV. An edge lies between the mesh's points, where the correction is interpolated. The numerical error is about ±0.06 eV, mostly from the basis.", "Spin–orbit coupling changes r²SCAN's gap by under 0.02 eV."], "on_the_method": {"caveats": ["An edge lies between the mesh's points, where the correction is interpolated. The numerical error is about ±0.06 eV, mostly from the basis."], "uncertainty_of_the_calculation": {"band gap": "0.06 eV"}}}, "run_times": {"this_calculation": ["G₀W₀@r²SCAN quasiparticle energies with their ground state, 4 runs (10 atoms): from 6 s (4 k-points, 484 bands, 100 eV screening cutoff) to 31 s (4 k-points, 995 bands, 165 eV screening cutoff) on 4 vCPUs (AMD EPYC), summing to 68 s.", "G₀W₀@r²SCAN quasiparticle energies with their ground state, 2 runs (10 atoms): 21 s (4 k-points, 1,927 bands, 260 eV screening cutoff) and 24 s (4×4×4 k-mesh, 484 bands, 100 eV screening cutoff) on 16 vCPUs (AMD EPYC).", "r²SCAN+rVV10 single point with band energies (10 atoms, 48 k-points, bands at 24 k-points): 5 s on 4 vCPUs (AMD EPYC).", "r²SCAN single point, 2 runs (10 atoms): 4 s (48 k-points) and 12 s (192 k-points) on 4 vCPUs.", "r²SCAN single point with band energies, 4 runs (10 atoms, 48 k-points): from 6 s (bands at 3 k-points) to 14 s (bands at 119 k-points) on 4 vCPUs, summing to 43 s.", "r²SCAN+SOC single point with band energies (10 atoms, 48 k-points, with a search for the band edges over many further k-points): 8 s on 16 vCPUs (AMD EPYC).", "Together these used 23 vCPU-minutes."]}}